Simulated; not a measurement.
{"formula": "Sc6Zr2O", "space_group": "C2/m", "property": "plasma frequency and Fermi velocity", "method": {"name": "r²SCAN", "program": "The DFT code and BoltzTraP2 26.3.1", "known_error": "In our tests on 28 metals, its plasma frequencies missed the measured ones by 13% in the median and were mostly too high, most of all in the magnets Fe and FeSn, at 1.7 and 2.6 times the measured."}, "notes": ["BoltzTraP2 interpolated the bands from 1150 irreducible k-points. The sums over the Fermi surface are at 300 K, without spin–orbit coupling. The plasma frequency is Drude's, unscreened. All electrons are taken to have one mean free path λ, which isn't calculated. Correlations that make electrons heavier are left out.", "These are the figures of the magnetic order that is given, and can change much with that order."], "caution": "The crystal's structure or ground state is in some doubt; see the notes after the results.", "structure": {"cell": {"a": 11.775, "b": 3.207, "c": 10.168, "beta": 90.94}, "sites": [["Sc", "4i", 0.1676, 0, 0.1257], ["Sc", "4i", 0.4378, 0, 0.6221], ["Sc", "4i", 0.4341, 0, 0.1256], ["Zr", "4i", 0.1765, 0, 0.6227], ["O", "2a", 0, 0, 0]], "relaxed_in": "r²SCAN", "starting_structure": "a calculated one from the Alexandria database"}, "values": {"plasma_frequency_eV": 2.02, "rms_fermi_velocity_1e5_m_per_s": 1.7, "resistivity_times_mean_free_path_1e-16_ohm_m2": 23.8, "lowest_plasma_frequency_eV": 1.16, "highest_plasma_frequency_eV": 2.98, "resistivity_times_mean_free_path_along_best_axis_1e-16_ohm_m2": 12.2, "resistivity_times_mean_free_path_along_worst_axis_1e-16_ohm_m2": 55.8}, "ground_state": {"method": "r²SCAN", "program": "dft", "energy_above_hull_meV_per_atom": 59, "magnetic_order": "antiferromagnetic"}, "notes_on_the_results": {"notes": ["The plasma frequency is 2.98 eV along b, 1.41 at 22° from c and 1.16 at 22° from the normal to the bc plane, with a root mean square of 2.02.", "The resistivity times λ is 12.2 × 10⁻¹⁶ Ω m² along b, 38.4 at 31° from c and 55.8 at 31° from the normal to the bc plane, with a harmonic mean of 23.8.", "The remaining notes are on the crystal's structure and ground state.", "DFT often gives a metal weak moments that the real one lacks, so this one's may not be real."]}, "run_times": {"this_property": ["r²SCAN single point with band energies, 8 runs (18 atoms, 225 k-points, spin-polarised): from 42 s (bands at 64 k-points) to 2.5 min (bands at 575 k-points) on 16 vCPUs (AMD EPYC), summing to 13 min.", "BoltzTraP2, band interpolation and Boltzmann transport, 4 runs (18 atoms): from 6 s (28 bands, 64 irreducible k-points) to 11 s (30 bands, 1,150 irreducible k-points) on 4 vCPUs (Intel Xeon), summing to 30 s.", "Together these used 3.5 vCPU-hours."]}}